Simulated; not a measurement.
{"formula": "La2Mn2C3", "space_group": "C2/m", "property": "magnetic ordering temperature, exchange couplings and magnons", "method": {"name": "r²SCAN linear response, with a classical Monte Carlo", "program": "The DFT code and UppASD 6.0.2"}, "notes": ["The spins are turned slightly, with all the electrons free to relax, and the energy is mapped on E = −Σ J e·e over pairs of unit vectors, so a positive J favours parallel spins.", "The Curie–Weiss temperature is much rougher than an ordering temperature, and can have the wrong sign where couplings compete.", "A coupling's neighbours are the number of such pairs that an atom of its first site has, on average.", "The remaining notes are on the crystal's structure and ground state.", "r²SCAN can give a metal moments that are too large, or that the real one lacks, and can choose the wrong order."], "caution": "Some of these results are doubtful; see the notes after them.", "structure": {"cell": {"a": 11.596, "b": 3.527, "c": 6.593, "beta": 130.59}, "sites": [["La", "4i", 0.431, 0, 0.1924], ["Mn", "4i", 0.1993, 0, 0.3193], ["C", "2a", 0, 0, 0], ["C", "4i", 0.2062, 0, 0.6313]], "relaxed_in": "r²SCAN", "starting_structure": "a guess, made by putting other elements into a known structure and scaling its cell"}, "values": {"neel_temperature_K": 271, "mean_field_temperature_K": 492, "curie_weiss_temperature_K": 90, "model_keeps_the_order": true, "magnon_bandwidth_meV": 277, "fastest_magnon_speed_km_per_s": 48, "slowest_magnon_speed_km_per_s": 18, "mean_spins_with_what_they_induce_μB": {"Mn": 1.6}, "chief_couplings": [{"pair": "Mn–Mn", "distance_Å": 2.55, "neighbours": 2, "spins": "opposed", "J_meV": -23.6}, {"pair": "Mn–Mn", "distance_Å": 3.53, "neighbours": 2, "spins": "parallel", "J_meV": 35.3}, {"pair": "Mn–Mn", "distance_Å": 3.71, "neighbours": 1, "spins": "opposed", "J_meV": 31.2}, {"pair": "Mn–Mn", "distance_Å": 5.12, "neighbours": 2, "spins": "opposed", "J_meV": -5.9}, {"pair": "Mn–Mn", "distance_Å": 5.35, "neighbours": 2, "spins": "opposed", "J_meV": -4.7}, {"pair": "Mn–Mn", "distance_Å": 5.52, "neighbours": 4, "spins": "parallel", "J_meV": 5.6}, {"pair": "Mn–Mn", "distance_Å": 7.05, "neighbours": 2, "spins": "parallel", "J_meV": -11.4}, {"pair": "Mn–Mn", "distance_Å": 7.97, "neighbours": 2, "spins": "opposed", "J_meV": -9.6}]}, "ground_state": {"method": "r²SCAN", "program": "dft", "energy_above_hull_meV_per_atom": 91, "magnetic_order": "antiferromagnetic"}, "notes_on_the_results": {"notes": ["In this calculation it is a metal.", "All of one atom's couplings add up to: Mn +127 meV. In such a sum each counts as positive where it favours this order. The model fades them out between 12 and 24 Å, and each sum is of the faded ones, though the chief couplings are given whole. In the model, parallel spins lie 52 meV per spin above this order, with the structure held.", "In the model this order is stable against every small turn, so no spiral, canting or other order lies lower.", "Couplings that oppose this order cancel 47% of those that favour it. The Monte Carlo's figure is sensitive to errors in that share.", "The magnons are from linear spin-wave theory without anisotropy. The higher magnons would be broadened by the electrons' spin flips.", "The response is on a k-mesh of 1,080 points, with a smearing of 0.1 eV.", "A metal's distant couplings converge slowly. In our test on 142 metals of up to 16 atoms, by the force theorem, a k-mesh 1.5 times as fine, with the couplings faded out by 36 Å, changed the mean-field temperature by a median 1%. It changed those stiffnesses and magnon speeds that we would give as values by a median 3%, and one in ten by over 14%, and it reversed the order's stability against small turns in 9 of the metals.", "The remaining notes are on the crystal's structure and ground state.", "The crystal's relaxation moved far from the starting structure.", "Another structure of this formula, one from Alexandria in space group C2/m too but with its atoms arranged differently, lies 7 meV per atom below the crystal."]}, "run_times": {"this_property": ["r²SCAN single point (7 atoms, 144 k-points, spin-polarised, light settings): 16 s on 4 vCPUs (Intel Xeon).", "r²SCAN single point with exchange couplings (7 atoms, 1,080 k-points, spin-polarised): 4.1 min on 16 vCPUs (Intel Xeon).", "UppASD, classical Heisenberg Monte Carlo temperature scan with the model's ground state and spin waves (2 spins and 1,144 couplings per cell, supercells of some thousands of spins): 3.6 min on 4 vCPUs (AMD EPYC).", "Together these used 82 vCPU-minutes."]}}